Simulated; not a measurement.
{"formula": "CaY3Mg8", "space_group": "P3m1", "property": "optical response and colour of a metal", "method": {"name": "r²SCAN", "program": "dft", "known_error": "In our tests on 21 metals, its reflectance near 633 nm missed the measured one by 4 percentage points in the median, but by 19 to 28 in copper, TiN and AuAl₂, and in an earlier test by 38 in VN."}, "notes": ["The spectrum is that of independent particles, without local fields or spin–orbit coupling. The free electrons' damping isn't calculated, but taken as 0.1 eV. The transitions between bands are smeared by 0.1 eV, and their lifetimes, which would smooth peaks and dips, are left out.", "A reflectance is a flat surface's at normal incidence, and the colour is that of its mirror reflection in daylight. They and ε are means over polarisations. The film is free-standing and has that mean ε, and the sunlight is AM1.5G. The sphere is far smaller than the wavelength, and a value for a range is a mean over photon energy. The dip is the lowest clear local minimum from 390 to 750 nm, and its place is only rough.", "The lowest plasmon is taken as the first energy at which ε₁ rises through zero with an ε₂ under 2, or under 5 if that zero is sharp. The strongest peak of energy loss can lie far higher. Over 8 eV ε₁ often grazes zero, so the plasmon can be many eV wide, and another zero could have counted. Its energy hasn't been tested against measurement."], "values": {"unscreened_plasma_energy_of_free_electrons_eV": 2.87, "least_unscreened_plasma_energy_over_polarisations_eV": 2.47, "polarisation_of_plasmon_and_onset": "across c", "lowest_plasmon_eV": 10.89, "interband_onset_eV": null, "reflectance_percent": {"450 nm": 56, "550 nm": 47, "633 nm": 59, "650 nm": 63}, "permittivity_at_633_nm": {"ε1": -5.7, "ε2": 7.2}, "dip_in_reflectance": {"wavelength_nm": 560, "reflectance_percent": 47}, "interband_ε2": {"0.5 eV": 118, "0.75 eV": 63, "1 eV": 38, "1.25 eV": 21, "1.5 eV": 11, "2 eV": 7.3, "3 eV": 8.5, "5 eV": 4.9}, "plasmonic_quality_−ε1/ε2_at_633_nm": 0.8, "colour_CIELAB": {"L*": 76, "a*": 7, "b*": -5, "C*": 9}, "sunlight_absorbed_by_an_opaque_piece_percent": 31, "daylight_through_a_10_nm_film_percent": 40, "width_of_hyperbolic_range_eV": 0.0, "absorption_of_a_small_sphere_in_water_um2_per_um3": {"400 to 700 nm": 26, "700 to 1350 nm": 4.3}, "mean_interband_ε2_from_800_to_2500_nm": 45}, "structure": {"cell": {"a": 6.089, "c": 9.92}, "sites": [["Ca", "1a", 0, 0, 0], ["Y", "1a", 0, 0, 0.3769], ["Y", "1b", "1/3", "2/3", 0.5003], ["Y", "1b", "1/3", "2/3", 0.8685], ["Mg", "1c", "2/3", "1/3", 0.4338], ["Mg", "1c", "2/3", "1/3", 0.9351], ["Mg", "3d", 0.4956, 0.5044, 0.1888], ["Mg", "3d", 0.8364, 0.1636, 0.6836]], "relaxed_in": "r²SCAN", "starting_structure": "a calculated one from the Alexandria database"}, "ground_state": {"method": "r²SCAN", "program": "dft", "energy_above_hull_meV_per_atom": 7, "magnetic_order": "none"}, "notes_on_the_results": {"notes": ["The free electrons' plasma energy is 2.87 eV (3.0 across c and 2.5 along c). The plasmon is given for light polarised across c, where the crystal conducts best. With the transitions between bands, the lowest plasmon lies at 10.89 eV, where that polarisation's ε₁ rises through zero and ε₂, with the free electrons' part, is 0.17.", "Up to 8 eV, the mean ε₂ of the transitions between bands has a local peak of 12 at 2.5 eV. For light polarised across c, the ε₂ of the transitions between bands is already over 1 at 0.3 eV, the lowest energy that is looked at, so no onset is given. A clear window, in which it stays under 1 just above the plasmon, is looked for only where the plasmon lies under 5 eV.", "At 633 nm, depending on the polarisation, it reflects 58% across c and 61% along c, a contrast of 3 points.", "Between 0.5 and 5 eV, a small sphere of it in water absorbs with its most prominent peak at 2.02 eV, where its cross-section for each volume is 28 μm² per μm³ and ε is −4.1 + 7.4i for the polarisation that absorbs most. By 5 eV that cross-section has risen further, to 108. The sphere's plasmon needs ε₁ near −3.5 and a small ε₂."]}, "run_times": {"this_property": ["r²SCAN single point with independent-particle optics (12 atoms, 240 k-points, 172 bands, k·p interpolation between the k-points): 2.1 min on 4 vCPUs (AMD EPYC)."]}}